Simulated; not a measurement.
{"formula": "Sr2LaTa3O11", "space_group": "Immm", "property": "elastic stiffness", "method": {"name": "r²SCAN, from the stresses under strains of about 1% with the atoms relaxed, at 0 K", "program": "dft", "known_error": "In our tests of r²SCAN on semiconductors and insulators without moments, the bulk modulus was typically 6% from the measured one (167 crystals), and the shear modulus 4%, mostly too high (57)."}, "notes": ["The constants are the independent ones, in Voigt's notation, with x along a and y in the plane of a and b.", "The first three moduli are a polycrystal's, as Hill's means of Reuss's and Voigt's bounds, and they give the sound speeds and the Debye temperature. The hydrostatic bulk modulus is a single crystal's, in the limit of zero pressure. The minimum conductivity is Cahill's estimate of what vibrations alone would carry in the same solid fully disordered, at high temperature, and isn't the crystal's.", "An elastically stable crystal can still have unstable vibrations.", "The values leave out spin–orbit coupling.", "The remaining notes are on the crystal's structure and ground state.", "In a wide-gap oxide of Ti, V, Nb, Ta, Mo or W, the gap in r²SCAN is typically 0 to 15% below the measured edge of absorption, by our tests."], "values": {"bulk_modulus_GPa": 134, "shear_modulus_GPa": 72.9, "young_modulus_GPa": 185, "poisson_ratio": 0.27, "elastically_stable": true, "elastic_constants_GPa": {"C11": 378, "C12": 111, "C13": 78.8, "C22": 257, "C23": 59.6, "C33": 166, "C44": 37.3, "C55": 68.4, "C66": 106}, "density_g_per_cm3": 7.04, "hydrostatic_bulk_modulus_GPa": 124, "bulk_modulus_bounds_GPa": [124, 144], "shear_modulus_bounds_GPa": [66.6, 79.2], "universal_anisotropy_index": 1.1, "bulk_over_shear_modulus": 1.84, "young_moduli_along_x_y_z_GPa": [312, 215, 144], "linear_compressibilities_along_x_y_z_per_TPa": [0.97, 2.39, 4.69], "longitudinal_sound_speed_km_per_s": 5.74, "transverse_sound_speed_km_per_s": 3.22, "mean_sound_speed_km_per_s": 3.58, "debye_temperature_K": 439, "minimum_lattice_thermal_conductivity_W_per_m_K": 1.1}, "structure": {"cell": {"a": 3.956, "b": 5.705, "c": 21.598}, "sites": [["Sr", "4i", 0, 0, 0.2962], ["La", "2b", 0, 0.5, 0.5], ["Ta", "2d", 0.5, 0, 0.5], ["Ta", "4i", 0, 0, 0.1356], ["O", "2c", 0.5, 0.5, 0], ["O", "4j", 0.5, 0, 0.1207], ["O", "8l", 0, 0.2366, 0.0596], ["O", "8l", 0, 0.2376, 0.1948]], "relaxed_in": "r²SCAN", "starting_structure": "a calculated one from the Materials Project"}, "ground_state": {"method": "r²SCAN", "program": "dft", "energy_above_hull_meV_per_atom": 24, "magnetic_order": "none"}, "run_times": {"this_property": ["r²SCAN relaxation in a fixed cell for the elastic constants, 7 runs (17 atoms, 80 k-points): from 7 s (1 step) to 2.5 min (8 steps) on 4 vCPUs, summing to 6.8 min."]}}